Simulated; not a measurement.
{"formula": "EuO", "space_group": "Fm-3m", "property": "the elastic constants, and the bulk, shear and Young's moduli, in HSE06", "method": {"name": "small strains in HSE06, starting from the crystal as relaxed in HSE06", "program": "dft", "run_in": "HSE06", "as_run": ["The DFT code strained the relaxed crystal in HSE06. Its stresses aren't corrected for its coarse k-mesh, since r²SCAN may not hold this insulator's state."], "in_general": "The crystal is relaxed in HSE06, with D3 dispersion if its ground state is in HSE06+D3 or has layers, chains or molecules, and strained slightly along each independent direction, in its magnetic order. Each cell's atoms are relaxed on a coarse k-mesh, and r²SCAN's change of stress on a fine one corrects for that, except in magnetic, correlated or nearly gapless insulators. The moduli are Hill's means at 0 K. The DFT code relaxes the crystal and each strained cell's atoms, and gives the stresses. Our own scripts combine them and fit the constants."}, "notes": ["The DFT code strained the relaxed crystal in HSE06. Its stresses aren't corrected for its coarse k-mesh, since r²SCAN may not hold this insulator's state."], "values": {"bulk_modulus_in_HSE06_in_GPa": 93, "shear_modulus_in_HSE06_in_GPa": 62, "Young's_modulus_in_HSE06_in_GPa": 152}, "structure": {"cell": {"a": 5.123}, "sites": [["Eu", "4a", 0, 0, 0], ["O", "4b", 0.5, 0.5, 0.5]], "relaxed_in": "HSE06", "starting_structure": "a measured one from the Crystallography Open Database"}, "notes_on_the_results": {"notes": ["Elastic constants in GPa (atoms relaxed under strains of about 1%): C₁₁ = 186, C₁₂ = 45.7, C₄₄ = 56.7.", "A polycrystal, by Hill's mean: bulk modulus 92.6 GPa, shear modulus 61.8 GPa, Young's modulus 152 GPa, Poisson's ratio 0.23."]}, "run_times": {"this_calculation": ["HSE06 relaxation in a fixed cell for the elastic constants, 3 runs (2 atoms, 11×11×11 k-mesh, spin-polarised, 1 step): 42 s to 2.9 min each on 16 vCPUs, summing to 5.4 min."]}}